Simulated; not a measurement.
{"material": "amorphous SiO₂/largely crystalline HfO₂ with an oxide layer of 50% Be and 50% P", "family": "dipole layers between amorphous silica and largely crystalline hafnia", "design": {"dopant": "Be", "codopant": "P", "share": 50}, "added_cations_1e14_per_cm2": {"Be": 3.63, "P": 3.63}, "method": "Learned potentials made this structure. NEP89 quenched the two films, and PET-MAD relaxed them, and then, with every mass set to 25 u, melted the middle of the stack at 5000 K, held it at 3200 K for 4.5 ps, cooled it to 1400 K in 9 ps and then to 100 K, and relaxed it. r²SCAN at 500 eV (PAW, Γ point, dipole correction) then relaxed it for up to 12 steps, towards 0.12 eV/Å. Atoms tagged 0 stayed where the potentials put them, and those tagged 2 moved as one body. The undoped stacks' and crystalline oxides' values were calculated beforehand in the DFT code, with the same PAW files. A threshold shift is the vacuum step of a blank, which is the same stack with a layer of HfO₂, less this stack's. In trials with P alone, no chain of bonds joined the silica to the hafnia in 3 of 16 cells. The shift of such a cell is that of two separate faces with the oxide between them, and not of a bonded gate stack.", "check_against_measurements": "This method missed its check: for six elements, differences between mean shifts were 0.32 V off, where 0.25 was allowed and predicting no change gives 0.44. That supports a large change's direction, and not its size. The other quantities are unchecked. No measured shift was compared for Be. No measured shift was compared for P.", "limits": "There is no silicon channel, gate metal or fixed charge, and the layer was put at the interface by hand. The potentials have no explicit long-range electrostatics. PET-MAD's energies favour large dipoles more than r²SCAN's do, so it probably exaggerates differences between layers. The slab's free faces can set its gap. The melt's height is fixed by an assumed volume for each oxide, which the added thickness mostly repeats.", "note": "This is one small glass. Its step scatters from glass to glass by 0.6 to 1.2 V, depending on the layer, so only the mean of many is a prediction. A state's shares are as the DFT code divides it among the atoms, and another division would give other shares.", "zero_of_the_shifts": "The blank only adds HfO₂ to HfO₂, which should shift nothing, yet its vacuum step lies 0.26 ± 0.05 V from that of the stack with no layer, for an unknown cause. So the zero of these shifts is unsure by about that much, and those from the blank were mostly more negative than the measured ones. This layer's mean shift is negative from the blank and positive from the stack with no layer, so the calculation doesn't show which way it moves a threshold.", "threshold_shift_of_all_cells_V": {"mean": -0.254, "standard_error": 0.106, "cells": 126, "mean_from_the_stack_with_no_layer": 0.026}, "r2SCAN": {"vacuum_step_hafnia_less_silica_eV": -0.82, "slab_gap_eV": 3.889, "highest_filled_state_shares": {"O": 0.94, "Si": 0.0, "Hf": 0.04, "Be": 0.03, "P": 0.0}, "lowest_empty_state_shares": {"O": 0.43, "Si": 0.0, "Hf": 0.57, "Be": 0.0, "P": 0.0}, "threshold_shift_V": -0.197, "largest_force_left_eV_per_angstrom": 0.1, "dopants": {"Be": {"effective_coordination_number": 3.05, "oxygen_bond_angstrom": 1.563, "share_of_its_oxygens_on_Si": 0.36, "share_of_its_oxygens_on_Hf": 0.64}, "P": {"effective_coordination_number": 3.95, "oxygen_bond_angstrom": 1.533, "share_of_its_oxygens_on_Si": 0.19, "share_of_its_oxygens_on_Hf": 0.69}}, "Si_O_Si_bridges": 42, "oxygens_on_one_Si": 12, "O_O_bonds": 0}, "structure_from_the_learned_potentials": {"cell_angstrom": [10.5, 10.5, 29.0], "elements": "O Si O O O Si Si Si Si O O Si O O O O Si O O O O O O Si O Si O O O O O Si O O O O Si O O Si O O Si O Si Si O O O Si Si Si Si O Si Si O Si O O O Si Si O O O O O O O O O O Hf O O O Hf Hf Hf O O O Hf O O O O Hf Hf Hf Hf O Hf Hf O O O O O Hf Hf O O O Hf Hf Hf O O O O O O O Hf O O O O O O O Hf O O Hf Hf Hf O O Hf O O O O Hf O O O O O O Hf O O Be Be O O P P O O O O O O P O O Be Be O P O", "tags": "1001110111111100000110001101011101111010101110000101000111010000011100012222111221212111111121221122212122212222111211122112121221112211221122121111111111111111111111", "positions_angstrom": [[4.406, 9.942, 11.932], [4.524, 10.298, 5.805], [1.972, 4.996, 6.351], [3.159, 10.482, 9.717], [1.66, 4.95, 10.342], [6.748, 9.255, 15.275], [3.104, 3.962, 6.921], [1.588, 7.143, 13.559], [5.726, 9.36, 11.179], [0.738, 8.44, 10.451], [5.54, 5.483, 12.393], [0.477, 9.194, 11.869], [4.999, 2.83, 12.867], [7.512, 3.562, 10.646], [4.598, 0.019, 7.443], [3.506, 0.895, 5.142], [0.924, 6.164, 6.816], [7.426, 4.479, 6.198], [9.435, 8.549, 8.515], [1.503, 8.862, 15.858], [6.953, 10.322, 11.557], [1.912, 10.171, 6.747], [0.801, 6.593, 8.385], [9.848, 1.529, 6.149], [3.06, 7.73, 13.449], [0.361, 5.348, 11.234], [3.828, 8.836, 5.581], [8.75, 1.752, 11.972], [4.62, 3.964, 6.254], [2.654, 3.811, 12.918], [4.135, 6.258, 10.296], [10.404, 7.513, 9.388], [3.237, 8.404, 8.1], [6.183, 5.683, 15.355], [5.526, 8.329, 14.728], [1.338, 6.478, 15.032], [3.096, 0.163, 11.32], [7.57, 10.186, 7.398], [1.021, 6.077, 12.503], [2.565, 8.672, 6.625], [9.517, 9.83, 11.926], [9.697, 3.078, 6.556], [8.522, 3.354, 11.905], [5.946, 7.853, 11.63], [5.588, 6.38, 11.077], [2.15, 1.126, 6.025], [9.974, 0.565, 7.462], [9.91, 5.659, 6.432], [6.497, 2.114, 6.785], [3.221, 4.955, 9.933], [7.138, 0.727, 6.215], [8.453, 0.344, 11.277], [8.919, 4.444, 6.904], [8.658, 4.427, 8.522], [4.135, 9.626, 8.728], [7.297, 4.583, 9.422], [5.455, 9.273, 9.574], [2.001, 7.368, 16.228], [6.092, 4.233, 8.4], [1.709, 10.21, 11.97], [2.488, 2.455, 6.921], [8.942, 10.105, 8.28], [6.124, 3.7, 6.857], [1.508, 7.546, 6.142], [8.492, 1.073, 5.37], [6.818, 5.992, 10.067], [8.704, 0.35, 9.687], [9.844, 6.363, 10.413], [3.309, 4.565, 8.386], [6.03, 0.002, 5.269], [0.724, 1.404, 5.292], [1.379, 6.603, 20.063], [3.615, 2.731, 22.04], [5.365, 3.848, 22.322], [0.118, 5.258, 21.84], [5.358, 5.219, 23.79], [9.643, 8.634, 16.974], [7.361, 0.154, 19.776], [7.188, 5.02, 19.646], [7.118, 1.265, 23.431], [7.116, 0.008, 21.849], [5.995, 2.986, 15.646], [1.864, 10.469, 23.803], [3.651, 3.572, 19.407], [7.113, 7.982, 22.032], [5.484, 9.711, 20.165], [1.728, 10.11, 19.986], [7.689, 3.973, 17.9], [9.964, 9.558, 15.339], [3.716, 10.147, 19.273], [0.038, 5.061, 19.751], [0.325, 2.143, 16.202], [3.604, 5.259, 21.84], [6.042, 4.375, 13.89], [8.869, 3.847, 22.324], [8.862, 5.222, 23.791], [9.174, 1.031, 19.867], [5.483, 3.981, 20.16], [8.871, 10.469, 23.801], [5.366, 10.47, 23.804], [5.363, 9.1, 22.331], [0.617, 1.249, 19.914], [3.612, 0.007, 21.847], [0.932, 0.564, 15.079], [0.118, 2.732, 22.042], [3.609, 6.51, 23.425], [1.866, 3.849, 22.328], [7.396, 1.74, 16.505], [0.117, 0.009, 21.843], [0.112, 7.983, 22.035], [5.369, 2.412, 23.851], [1.858, 7.662, 23.855], [8.885, 3.958, 20.283], [4.183, 10.044, 17.419], [3.506, 1.666, 19.336], [3.617, 1.262, 23.431], [0.83, 1.642, 18.004], [6.479, 6.462, 18.364], [6.798, 1.214, 18.214], [1.868, 2.412, 23.858], [5.363, 7.659, 23.853], [10.241, 4.296, 17.841], [3.96, 4.1, 15.081], [7.11, 6.512, 23.42], [1.402, 3.456, 15.358], [7.108, 5.258, 21.836], [5.5, 6.962, 16.565], [8.864, 9.1, 22.327], [0.118, 1.261, 23.431], [8.154, 9.205, 14.512], [3.582, 7.155, 16.287], [8.346, 7.666, 18.053], [7.12, 2.733, 22.037], [8.859, 7.662, 23.852], [3.847, 1.75, 16.048], [8.935, 6.284, 19.419], [1.861, 9.1, 22.328], [3.611, 7.983, 22.041], [1.61, 3.602, 20.138], [3.298, 8.018, 19.131], [1.862, 5.22, 23.802], [8.867, 2.412, 23.858], [8.255, 8.947, 19.574], [0.111, 6.514, 23.425], [1.458, 6.93, 17.702], [0.481, 8.405, 13.328], [4.384, 0.212, 16.04], [2.171, 10.126, 15.222], [7.834, 3.847, 13.27], [6.241, 0.28, 15.591], [2.43, 6.814, 18.972], [3.703, 3.058, 12.132], [9.956, 4.081, 11.649], [6.902, 8.473, 16.75], [9.091, 0.791, 16.046], [4.482, 3.697, 17.521], [3.086, 1.72, 11.706], [3.239, 5.542, 18.775], [4.488, 3.093, 16.133], [8.75, 5.924, 16.647], [3.966, 3.748, 10.766], [2.499, 3.871, 14.471], [4.051, 8.693, 14.203], [8.967, 3.345, 15.992], [8.91, 4.49, 17.062], [3.606, 10.036, 14.807]]}, "structure_after_r2SCAN": {"cell_angstrom": [10.5, 10.5, 29.0], "elements": "O Si O O O Si Si Si Si O O Si O O O O Si O O O O O O Si O Si O O O O O Si O O O O Si O O Si O O Si O Si Si O O O Si Si Si Si O Si Si O Si O O O Si Si O O O O O O O O O O Hf O O O Hf Hf Hf O O O Hf O O O O Hf Hf Hf Hf O Hf Hf O O O O O Hf Hf O O O Hf Hf Hf O O O O O O O Hf O O O O O O O Hf O O Hf Hf Hf O O Hf O O O O Hf O O O O O O Hf O O Be Be O O P P O O O O O O P O O Be Be O P O", "tags": "1001110111111100000110001101011101111010101110000101000111010000011100012222111221212111111121221122212122212222111211122112121221112211221122121111111111111111111111", "positions_angstrom": [[4.501, 9.968, 11.909], [4.524, 10.298, 5.805], [1.972, 4.996, 6.351], [3.177, 10.483, 9.732], [1.601, 4.818, 10.26], [6.872, 8.68, 15.314], [3.104, 3.962, 6.921], [1.593, 6.796, 13.501], [5.74, 9.24, 11.169], [0.728, 8.315, 10.476], [5.512, 5.343, 12.533], [0.548, 9.023, 11.925], [5.035, 2.647, 12.769], [7.482, 3.366, 10.574], [4.598, 0.019, 7.443], [3.506, 0.895, 5.142], [0.924, 6.164, 6.816], [7.426, 4.479, 6.198], [9.435, 8.549, 8.515], [1.608, 8.385, 15.909], [7.064, 10.056, 11.541], [1.912, 10.171, 6.747], [0.801, 6.593, 8.385], [9.848, 1.529, 6.149], [3.101, 7.268, 13.381], [0.274, 5.197, 11.115], [3.828, 8.836, 5.581], [8.698, 1.609, 12.03], [4.62, 3.964, 6.254], [2.754, 3.754, 12.99], [4.1, 6.106, 10.401], [10.369, 7.47, 9.383], [3.237, 8.404, 8.1], [6.2, 5.236, 15.571], [5.614, 7.784, 14.805], [1.294, 6.076, 14.941], [3.131, 0.088, 11.351], [7.57, 10.186, 7.398], [0.904, 5.853, 12.423], [2.565, 8.672, 6.625], [9.63, 9.748, 12.0], [9.697, 3.078, 6.556], [8.476, 3.201, 11.855], [5.827, 7.734, 11.676], [5.542, 6.222, 11.202], [2.15, 1.126, 6.025], [9.974, 0.565, 7.462], [9.91, 5.659, 6.432], [6.497, 2.114, 6.785], [3.184, 4.844, 9.949], [7.138, 0.727, 6.215], [8.519, 0.192, 11.313], [8.919, 4.444, 6.904], [8.658, 4.427, 8.522], [4.135, 9.626, 8.728], [7.293, 4.5, 9.446], [5.444, 9.191, 9.563], [2.048, 6.852, 16.165], [6.092, 4.233, 8.4], [1.83, 9.962, 12.021], [2.488, 2.455, 6.921], [8.942, 10.105, 8.28], [6.124, 3.7, 6.857], [1.508, 7.546, 6.142], [8.492, 1.073, 5.37], [6.799, 5.844, 10.212], [8.768, 0.29, 9.723], [9.781, 6.272, 10.338], [3.309, 4.565, 8.386], [6.03, 0.002, 5.269], [0.724, 1.404, 5.292], [1.646, 5.896, 19.982], [3.82, 2.034, 21.938], [5.571, 3.15, 22.219], [0.324, 4.561, 21.737], [5.564, 4.521, 23.688], [9.771, 8.043, 16.958], [7.558, -0.523, 19.692], [7.376, 4.353, 19.569], [7.323, 0.568, 23.328], [7.321, -0.689, 21.747], [6.149, 2.444, 15.484], [2.07, 9.771, 23.7], [3.852, 2.863, 19.329], [7.318, 7.285, 21.93], [5.687, 8.996, 20.058], [1.941, 9.368, 19.869], [7.841, 3.324, 17.781], [10.068, 9.05, 15.363], [3.921, 9.448, 19.182], [0.239, 4.364, 19.647], [0.459, 1.626, 16.176], [3.809, 4.561, 21.737], [6.048, 4.126, 13.953], [9.074, 3.149, 22.222], [9.067, 4.524, 23.689], [9.377, 0.331, 19.779], [5.684, 3.293, 20.077], [9.076, 9.772, 23.699], [5.571, 9.772, 23.702], [5.568, 8.402, 22.229], [0.815, 0.519, 19.816], [3.818, -0.69, 21.745], [1.046, 0.065, 15.046], [0.323, 2.034, 21.94], [3.814, 5.812, 23.323], [2.071, 3.152, 22.226], [7.51, 1.205, 16.483], [0.322, -0.688, 21.741], [0.317, 7.286, 21.932], [5.574, 1.714, 23.748], [2.063, 6.965, 23.752], [9.093, 3.274, 20.177], [4.415, 9.332, 17.323], [3.703, 0.957, 19.236], [3.822, 0.565, 23.328], [1.021, 0.992, 17.932], [6.643, 5.868, 18.409], [6.958, 0.612, 18.188], [2.074, 1.714, 23.756], [5.569, 6.962, 23.75], [10.384, 3.605, 17.713], [4.077, 3.579, 15.146], [7.316, 5.815, 23.318], [1.546, 2.948, 15.36], [7.314, 4.56, 21.733], [5.484, 6.549, 16.74], [9.069, 8.402, 22.225], [0.323, 0.563, 23.329], [8.275, 8.626, 14.542], [3.615, 6.593, 16.102], [8.515, 7.014, 18.018], [7.325, 2.035, 21.935], [9.064, 6.964, 23.749], [4.018, 1.157, 15.957], [9.155, 5.596, 19.325], [2.067, 8.402, 22.226], [3.816, 7.285, 21.938], [1.811, 2.911, 20.044], [3.603, 7.235, 18.932], [2.068, 4.522, 23.699], [9.072, 1.715, 23.755], [8.476, 8.262, 19.573], [0.317, 5.816, 23.322], [1.579, 6.305, 17.634], [0.558, 8.148, 13.335], [4.547, -0.387, 15.972], [2.275, 9.618, 15.2], [7.828, 3.769, 13.206], [6.375, -0.279, 15.58], [2.624, 6.094, 18.83], [3.699, 2.936, 12.135], [9.892, 3.908, 11.489], [7.041, 7.927, 16.806], [9.209, 0.252, 16.102], [4.768, 2.962, 17.501], [2.96, 1.624, 11.806], [3.357, 4.788, 18.538], [4.678, 2.49, 16.067], [8.908, 5.318, 16.586], [3.888, 3.581, 10.736], [2.615, 3.511, 14.537], [4.12, 8.092, 14.269], [9.09, 2.79, 15.823], [9.054, 3.872, 16.943], [3.701, 9.475, 14.776]]}, "run_times": ["melt and quench of 2 cells with the learned potential PET-MAD, 64 runs (166 atoms): 2,256 to 5,092 s each on 4 vCPUs (AMD EPYC, Intel Xeon).", "r²SCAN relaxation, 126 runs (166 atoms): 120 to 810 s each on 16 vCPUs (AMD EPYC, Intel Xeon).", "HSE06 single point, 4 runs (166 atoms): 592 to 668 s each on 16 vCPUs (AMD EPYC, Intel Xeon)."]}